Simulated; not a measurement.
{"formula": "Y2PtCu3Ge4", "space_group": "P-4m2", "property": "orbital make-up of the electronic states", "method": {"name": "r²SCAN, with Löwdin's projections of the states", "program": "our DFT code", "known_error": "In our tests on 61 crystals, our DFT code and VASP agreed within 0.05 eV on a centre and 1 point on a share nine times in ten, but another choice of orbitals often changes a share by 10 to 60% of itself, and typically moves a centre by 0.1 eV, or by 0.3 for an early metal's d and 0.7 for a metal's p."}, "notes": ["Our DFT code projects the states on free atoms' orbitals, made orthogonal by Löwdin's method, and our own script averages over energy, so counts and shares are approximate.", "A shell's centre is the mean energy of the middle 80% of its filled states, over all its element's atoms, and its marks are the means around their 10% and 90% points. Its count includes its share of the bonds, so a formally empty shell has one too.", "Energies are from the Fermi level, and states are counted down to −12 eV, or −17 for Y 4d, Ge 4s and Ge 4p. A shell may have gaps between its marks, so its centre is a mean and needn't be a level. Weight in a distant band can pull a mark far out, and the centre too.", "Densities of states are of both spins, and are converged to about 5%, except beside narrow peaks and in dips. Those at the Fermi level are averaged over about 0.1 eV, so beside a steep edge they take in its tail.", "The rest of the states lies in shells that aren't named, such as most elements' outer s, or in no orbital, as between the atoms. Most metals' empty p shells aren't projected on, so their neighbours' counts and shares take in part of that weight.", "The d shell of Y is wide enough to take in part of the neighbours' states, so its weight in the filled states and at the Fermi level can be too high.", "These states are calculated without spin–orbit coupling, which would split Pt 5d."], "values": {"filled_shells": {"Y 4d": {"electrons_per_atom": 2.1, "centre_eV": -2.79, "lower_mark_eV": -8.3, "upper_mark_eV": -0.4}, "Pt 5d": {"electrons_per_atom": 9.0, "centre_eV": -3.95, "lower_mark_eV": -5.8, "upper_mark_eV": -1.6}, "Cu 3d": {"electrons_per_atom": 9.7, "centre_eV": -3.76, "lower_mark_eV": -4.9, "upper_mark_eV": -2.5}, "Ge 4s": {"electrons_per_atom": 1.5, "centre_eV": -9.14, "lower_mark_eV": -11.4, "upper_mark_eV": -2.9}, "Ge 4p": {"electrons_per_atom": 3.1, "centre_eV": -3.71, "lower_mark_eV": -6.9, "upper_mark_eV": -0.8}}, "states_at_the_fermi_level_per_eV_per_atom": 0.31, "mean_states_per_eV_per_atom_in_ranges_from_the_fermi_level": {"−1.5 to 0 eV": 0.43, "−0.3 to 0 eV": 0.35, "0 to 0.3 eV": 0.33, "0 to 1.5 eV": 0.27}, "shares_at_the_fermi_level_percent": {"Ge 4p": 36, "Y 4d": 30, "Pt 5d": 11, "Cu 3d": 10, "Ge 4s": 6, "the rest": 8}, "states_at_the_fermi_level_per_eV_per_atom_of_its_element": {"Y 4d": 0.46, "Pt 5d": 0.34, "Cu 3d": 0.11, "Ge 4s": 0.043, "Ge 4p": 0.28}}, "structure": {"cell": {"a": 4.134, "c": 10.053}, "sites": [["Y", "2g", 0, 0.5, 0.2507], ["Pt", "1a", 0, 0, 0], ["Cu", "1b", 0.5, 0.5, 0], ["Cu", "2g", 0, 0.5, 0.6299], ["Ge", "1c", 0.5, 0.5, 0.5], ["Ge", "1d", 0, 0, 0.5], ["Ge", "2g", 0, 0.5, 0.8624]], "relaxed_in": "r²SCAN", "starting_structure": "a calculated one from the Alexandria database"}, "ground_state": {"method": "r²SCAN", "program": "our DFT code", "energy_above_hull_meV_per_atom": 50, "magnetic_order": "none"}, "notes_on_the_results": {"notes": ["Within 1.5 eV of the Fermi level the density of states, per eV and atom and averaged over about 0.1 eV, is highest (0.50) at −1.15 eV. Within 1.5 eV of the Fermi level it is lowest (0.16) at +0.90 eV."]}, "run_times": {"this_property": ["Our DFT code, r²SCAN single point with density of states (10 atoms, 324 k-points, 1,792-point k-mesh for the density of states): 37 s on 16 vCPUs (AMD EPYC)."]}}